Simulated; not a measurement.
{"material": "amorphous SiO₂/largely crystalline HfO₂ with an oxide layer of 50% Ge and 50% Sr, at 3.6×10¹⁴ cations/cm²", "family": "thinner and thicker dipole layers between amorphous silica and largely crystalline hafnia", "design": {"dopant": "Sr", "codopant": "Ge", "share": 50, "cations": 4}, "added_cations_1e14_per_cm2": {"Ge": 1.81, "Sr": 1.81}, "method": "Learned potentials made this structure. NEP89 quenched the two films, and PET-MAD relaxed them, and then, with every mass set to 25 u, melted the middle of the stack at 5000 K, held it at 3200 K for 4.5 ps, cooled it to 1400 K in 9 ps and then to 100 K, and relaxed it. r²SCAN at 500 eV (PAW, Γ point, dipole correction) then relaxed it for up to 12 steps, towards 0.12 eV/Å. Atoms tagged 0 stayed where the potentials put them, and those tagged 2 moved as one body. The undoped stacks' and crystalline oxides' values were calculated beforehand in the DFT code, with the same PAW files. A threshold shift is the vacuum step of a blank, which is the same stack with a layer of HfO₂, less this stack's. The blank's layer has as many cations as this one. What HSE06 adds to the blank is taken from a blank with eight. No cell was tested for whether bonds still join the silica to the hafnia.", "check_against_measurements": "At this dose the method failed its check. With La, Al and Y, mean shifts from the blank were 0.165 V off, where predicting no shift gives 0.166, though the three came out in the measured order. From the stack with no layer, which wasn't the check's zero, they were 0.05 V off. The measured values were interpolated or scaled from other doses, and the other elements and quantities are unchecked at this one. No measured shift was compared for Ge. Measured with Sr alone, in other stacks: the most negative of five caps of unknown dose (Kirsch et al., Applied Physics Letters, 2008), whose shifts were 0.25 to 0.6 V in size (Sivasubramani et al., VLSI Symposium 2007).", "limits": "There is no silicon channel, gate metal or fixed charge, and the layer was put at the interface by hand. The potentials have no explicit long-range electrostatics. PET-MAD's energies favour large dipoles more than r²SCAN's do, so it probably exaggerates differences between layers. The slab's free faces can set its gap. The melt's height is fixed by an assumed volume for each oxide, which the added thickness mostly repeats.", "note": "This is one small glass. Its step scatters from glass to glass by 0.6 to 1.2 V, depending on the layer, so only the mean of many is a prediction. A state's shares are as the DFT code divides it among the atoms, and another division would give other shares.", "zero_of_the_shifts": "The blank only adds HfO₂ to HfO₂, which should shift nothing, yet its vacuum step lies 0.21 ± 0.05 V from that of the stack with no layer, for an unknown cause. So the zero of these shifts is unsure by about that much, and those from the blank were mostly more negative than the measured ones.", "threshold_shift_of_all_cells_V": {"mean": -0.44, "standard_error": 0.072, "cells": 128, "mean_from_the_stack_with_no_layer": -0.226}, "r2SCAN": {"vacuum_step_hafnia_less_silica_eV": -0.24, "slab_gap_eV": 3.933, "highest_filled_state_shares": {"O": 0.95, "Si": 0.0, "Hf": 0.05, "Ge": 0.0, "Sr": 0.0}, "lowest_empty_state_shares": {"O": 0.62, "Si": 0.04, "Hf": 0.17, "Ge": 0.12, "Sr": 0.05}, "threshold_shift_V": -1.135, "largest_force_left_eV_per_angstrom": 0.063, "dopants": {"Ge": {"effective_coordination_number": 3.92, "oxygen_bond_angstrom": 1.758, "share_of_its_oxygens_on_Si": 0.12, "share_of_its_oxygens_on_Hf": 0.88}, "Sr": {"effective_coordination_number": 4.69, "oxygen_bond_angstrom": 2.532, "share_of_its_oxygens_on_Si": 0.2, "share_of_its_oxygens_on_Hf": 0.9}}, "Si_O_Si_bridges": 44, "oxygens_on_one_Si": 8, "O_O_bonds": 0}, "structure_from_the_learned_potentials": {"cell_angstrom": [10.5, 10.5, 28.0], "elements": "O O O O Si O O Si O O O Si O O Si O O Si O O O O O O O O O O Si O Si O Si O O Si O Si O O O O Si O Si O O Si O O Si Si Si O O Si O O O O O Si Si O Si Si O Si Si Si O O O O O O O O O O Hf Hf Hf Hf Hf O Hf O O Hf Hf O O O O O O O O Hf O O O Hf Hf O Hf O O Hf Hf O Hf O O Hf O O O O O O Hf O O Hf Hf Hf O O Hf Hf Hf O Hf O O O O O O O O O Ge O Sr Sr O O Ge O O O", "tags": "0100001010110000100011001011011001110111011010101010100011111110001101102121212122212111221212222211221212211112222121111221121121112222111112211111111111", "positions_angstrom": [[1.927, 1.31, 7.859], [6.901, 9.636, 12.708], [3.949, 4.829, 6.088], [0.362, 1.265, 5.738], [1.901, 1.433, 6.226], [4.692, 8.739, 5.604], [6.126, 6.335, 12.488], [2.369, 4.428, 6.218], [2.627, 3.231, 11.637], [0.579, 6.617, 7.661], [0.794, 6.543, 12.054], [4.664, 5.586, 12.697], [9.398, 4.539, 7.439], [5.057, 4.369, 8.288], [8.849, 8.543, 6.283], [2.846, 0.21, 5.712], [1.16, 9.335, 12.514], [0.757, 1.27, 8.975], [10.086, 7.746, 5.562], [2.122, 8.178, 6.082], [9.338, 10.384, 11.999], [8.56, 5.741, 12.27], [7.41, 8.107, 5.65], [7.438, 3.297, 8.664], [5.182, 2.574, 9.964], [5.612, 6.641, 6.897], [3.891, 5.86, 11.291], [2.127, 7.274, 9.948], [5.364, 5.053, 6.857], [0.047, 3.738, 12.289], [3.73, 2.755, 12.704], [6.166, 9.104, 7.722], [8.04, 3.655, 7.187], [4.856, 3.928, 12.874], [0.189, 5.36, 9.771], [8.6, 8.087, 9.473], [9.86, 1.13, 8.171], [2.51, 8.805, 13.273], [4.584, 1.388, 12.164], [0.737, 2.604, 9.907], [2.357, 2.89, 5.664], [7.89, 9.419, 10.085], [7.268, 5.939, 11.342], [6.804, 4.389, 6.376], [0.437, 10.474, 11.657], [1.598, 4.3, 7.673], [4.704, 7.912, 9.731], [5.981, 8.136, 6.414], [7.048, 1.143, 11.152], [1.528, 5.65, 5.463], [5.482, 1.235, 10.749], [9.491, 1.085, 6.584], [6.08, 3.778, 9.396], [8.904, 10.156, 6.132], [3.611, 9.394, 7.91], [0.962, 7.053, 6.144], [3.992, 5.98, 14.081], [10.051, 7.91, 10.171], [7.632, 6.896, 10.054], [0.793, 0.022, 10.053], [6.57, 4.662, 10.637], [7.81, 10.237, 11.487], [3.544, 7.345, 10.726], [8.875, 8.168, 7.857], [4.966, 9.235, 8.801], [0.256, 5.11, 8.177], [3.47, 8.272, 12.051], [1.052, 2.807, 11.494], [3.306, 9.262, 6.31], [0.67, 6.778, 10.466], [5.082, 10.467, 9.851], [8.444, 2.309, 6.363], [2.712, 6.623, 22.475], [2.819, 10.192, 18.855], [2.708, 1.374, 22.478], [2.715, 5.446, 18.935], [6.21, 9.063, 22.534], [0.893, 0.058, 16.951], [4.457, 1.413, 20.524], [10.036, 7.864, 18.067], [9.71, 5.252, 21.004], [4.46, 2.667, 22.108], [0.961, 7.915, 22.105], [10.265, 5.442, 13.256], [7.959, 7.916, 22.105], [9.61, 6.432, 14.936], [9.409, 6.207, 16.948], [5.004, 7.939, 18.098], [7.959, 1.416, 20.523], [0.96, 2.665, 22.106], [0.919, 9.226, 18.36], [2.71, 9.064, 22.537], [0.979, 1.369, 12.243], [0.962, 4.137, 20.717], [0.956, 1.415, 20.522], [2.71, 3.815, 22.535], [9.709, 6.62, 22.476], [7.957, 6.666, 20.521], [5.17, 2.359, 17.473], [2.48, 6.224, 15.548], [6.208, 6.622, 22.476], [9.71, 3.811, 22.529], [3.449, 9.921, 13.957], [2.712, 0.002, 21.009], [5.356, 10.449, 13.912], [6.21, 1.374, 22.478], [6.21, 5.252, 21.005], [8.04, 4.707, 16.752], [9.675, 10.317, 18.865], [9.785, 1.23, 16.925], [3.42, 1.722, 17.982], [7.96, 9.389, 20.718], [6.21, 0.002, 21.008], [9.71, 9.06, 22.529], [6.21, 3.814, 22.532], [8.076, 3.708, 18.419], [4.458, 6.664, 20.519], [5.907, 1.566, 14.882], [2.403, 8.087, 17.242], [9.659, 5.084, 18.831], [7.796, 2.084, 17.239], [4.46, 4.137, 20.718], [4.46, 7.914, 22.106], [8.37, 10.179, 16.592], [4.245, 0.043, 16.849], [7.96, 2.667, 22.106], [6.332, 0.67, 16.78], [4.569, 6.02, 18.437], [4.46, 9.387, 20.719], [2.557, 2.909, 19.181], [1.175, 4.121, 18.386], [8.118, 8.995, 18.279], [9.712, 0.002, 21.006], [0.964, 9.388, 20.719], [2.71, 5.252, 21.005], [7.959, 4.138, 20.717], [6.519, 10.21, 18.623], [4.076, 5.539, 16.588], [10.079, 2.752, 18.181], [7.808, 7.498, 17.005], [0.048, 2.184, 15.255], [9.71, 1.37, 22.478], [0.959, 6.663, 20.521], [2.221, 2.939, 16.723], [1.589, 2.969, 15.061], [3.023, 2.404, 14.137], [8.055, 8.392, 14.691], [5.754, 3.94, 15.616], [6.249, 4.959, 18.841], [0.959, 5.53, 16.865], [3.799, 9.083, 17.678], [2.003, 7.75, 14.39], [1.464, 4.662, 14.482], [6.095, 9.511, 15.416]]}, "structure_after_r2SCAN": {"cell_angstrom": [10.5, 10.5, 28.0], "elements": "O O O O Si O O Si O O O Si O O Si O O Si O O O O O O O O O O Si O Si O Si O O Si O Si O O O O Si O Si O O Si O O Si Si Si O O Si O O O O O Si Si O Si Si O Si Si Si O O O O O O O O O O Hf Hf Hf Hf Hf O Hf O O Hf Hf O O O O O O O O Hf O O O Hf Hf O Hf O O Hf Hf O Hf O O Hf O O O O O O Hf O O Hf Hf Hf O O Hf Hf Hf O Hf O O O O O O O O O Ge O Sr Sr O O Ge O O O", "tags": "0100001010110000100011001011011001110111011010101010100011111110001101102121212122212111221212222211221212211112222121111221121121112222111112211111111111", "positions_angstrom": [[1.927, 1.31, 7.859], [7.004, 9.611, 12.593], [3.949, 4.829, 6.088], [0.362, 1.265, 5.738], [1.901, 1.433, 6.226], [4.692, 8.739, 5.604], [6.279, 6.339, 12.411], [2.369, 4.428, 6.218], [2.776, 3.183, 11.52], [0.579, 6.617, 7.661], [0.963, 6.618, 11.957], [4.824, 5.588, 12.587], [9.398, 4.539, 7.439], [5.057, 4.369, 8.288], [8.849, 8.543, 6.283], [2.846, 0.21, 5.712], [1.25, 9.359, 12.522], [0.757, 1.27, 8.975], [10.086, 7.746, 5.562], [2.122, 8.178, 6.082], [9.434, 10.393, 11.984], [8.731, 5.714, 12.212], [7.41, 8.107, 5.65], [7.438, 3.297, 8.664], [5.232, 2.57, 9.96], [5.612, 6.641, 6.897], [4.035, 5.817, 11.181], [2.233, 7.182, 9.794], [5.364, 5.053, 6.857], [0.221, 3.746, 12.265], [3.887, 2.733, 12.602], [6.166, 9.104, 7.722], [8.04, 3.655, 7.187], [4.98, 3.934, 12.801], [0.206, 5.365, 9.763], [8.693, 8.09, 9.463], [9.86, 1.13, 8.171], [2.625, 8.775, 13.206], [4.738, 1.36, 12.135], [0.763, 2.611, 9.883], [2.357, 2.89, 5.664], [8.008, 9.438, 10.031], [7.425, 5.915, 11.306], [6.804, 4.389, 6.376], [0.537, 10.482, 11.644], [1.598, 4.3, 7.673], [4.78, 7.885, 9.676], [5.981, 8.136, 6.414], [7.169, 1.156, 11.052], [1.528, 5.65, 5.463], [5.587, 1.224, 10.714], [9.491, 1.085, 6.584], [6.096, 3.794, 9.395], [8.904, 10.156, 6.132], [3.611, 9.394, 7.91], [0.962, 7.053, 6.144], [4.16, 6.103, 13.919], [10.166, 7.941, 10.114], [7.759, 6.884, 10.028], [0.848, 0.018, 10.031], [6.667, 4.66, 10.611], [7.919, 10.256, 11.421], [3.615, 7.285, 10.636], [8.875, 8.168, 7.857], [4.966, 9.235, 8.801], [0.256, 5.11, 8.177], [3.481, 8.234, 11.922], [1.185, 2.802, 11.446], [3.306, 9.262, 6.31], [0.771, 6.789, 10.374], [5.13, 10.462, 9.836], [8.444, 2.309, 6.363], [3.246, 6.613, 22.284], [3.353, 10.09, 18.66], [3.242, 1.364, 22.287], [3.221, 5.362, 18.74], [6.744, 9.053, 22.343], [1.553, 0.35, 16.938], [4.991, 1.403, 20.333], [10.54, 7.943, 17.837], [10.244, 5.242, 20.812], [4.994, 2.656, 21.917], [1.495, 7.905, 21.914], [10.498, 5.492, 13.174], [8.493, 7.906, 21.914], [9.911, 6.487, 14.817], [9.836, 6.234, 16.824], [5.45, 7.86, 17.891], [8.493, 1.406, 20.332], [1.494, 2.655, 21.915], [1.423, 9.291, 18.203], [3.244, 9.054, 22.346], [1.098, 1.374, 12.201], [1.496, 4.127, 20.526], [1.49, 1.404, 20.331], [3.244, 3.805, 22.344], [10.243, 6.61, 22.285], [8.491, 6.655, 20.33], [5.39, 2.244, 17.137], [2.832, 6.285, 15.483], [6.742, 6.612, 22.284], [10.244, 3.801, 22.338], [3.642, 9.831, 13.865], [3.246, -0.008, 20.818], [5.569, 10.355, 13.905], [6.744, 1.363, 22.287], [6.744, 5.242, 20.814], [8.531, 4.693, 16.589], [10.19, 10.352, 18.661], [10.19, 1.249, 16.812], [3.546, 1.593, 17.47], [8.494, 9.379, 20.527], [6.744, -0.008, 20.817], [10.244, 9.05, 22.338], [6.744, 3.804, 22.341], [8.56, 3.717, 18.275], [4.992, 6.653, 20.328], [6.247, 1.504, 14.695], [2.83, 8.071, 17.006], [10.144, 5.104, 18.666], [8.165, 2.093, 17.104], [4.994, 4.126, 20.527], [4.994, 7.904, 21.914], [8.855, 10.19, 16.42], [4.628, -0.073, 16.534], [8.494, 2.656, 21.915], [6.699, 0.678, 16.642], [5.064, 5.937, 18.241], [4.994, 9.377, 20.528], [2.988, 2.738, 18.856], [1.645, 4.102, 18.224], [8.606, 9.021, 18.119], [10.246, -0.008, 20.815], [1.498, 9.378, 20.528], [3.244, 5.241, 20.814], [8.493, 4.128, 20.526], [6.969, 10.181, 18.433], [4.526, 5.527, 16.392], [10.49, 2.751, 18.06], [8.248, 7.523, 16.899], [0.288, 2.191, 15.103], [10.244, 1.36, 22.287], [1.493, 6.653, 20.33], [2.485, 3.079, 16.466], [1.772, 3.055, 14.856], [3.171, 2.352, 14.005], [8.509, 8.503, 14.546], [6.211, 3.865, 15.477], [6.753, 4.896, 18.64], [1.358, 5.552, 16.73], [4.271, 9.008, 17.464], [2.11, 7.726, 14.316], [1.701, 4.734, 14.31], [6.528, 9.468, 15.313]]}, "run_times": ["melt and quench of 2 cells with the learned potential PET-MAD, 64 runs (154 atoms): 1,842 to 5,367 s each on 4 vCPUs (AMD EPYC, Intel Xeon).", "r²SCAN relaxation, 128 runs (154 atoms): 109 to 813 s each on 16 vCPUs (AMD EPYC, Intel Xeon).", "HSE06 single point, 4 runs (154 atoms): 447 to 645 s each on 16 vCPUs (AMD EPYC)."]}